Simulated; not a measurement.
{"formula": "CaPtAl", "space_group": "Pnma", "property": "surface energy and work function", "of": {"face": "(1 0 0)", "termination": "Ca, with Al at 0.83 Å beneath it as cut"}, "method": {"name": "r²SCAN on a slab", "program": "dft", "known_error": "In our r²SCAN tests, work functions were 0.2 eV too low on average and up to 0.7 (37 faces of 16 crystals), and five elements' mean surface energies within 21% of measurement; compounds' are untested."}, "notes": ["The surface stress is rough: in our test on one face of a metal, it went from 0.8 to 1.9 N/m with the mesh and the thickness.", "The slab is bare and stoichiometric. A learned potential (PET-OMat) chose its cut and starting positions, from which r²SCAN relaxed it. A reconstruction may have been missed, and no other thickness was tried.", "The values leave out spin–orbit coupling."], "caution": "The crystal's structure or ground state is in some doubt; see the notes after the results.", "values": {"surface_energy_J_per_m2": 1.14, "work_function_eV": 2.66, "tensile_surface_stress_averaged_over_directions_N_per_m": 1.9, "outer_atoms_move_out_from_slab_middle_A": {"Ca": -0.07}}, "structure": {"cell": {"a": 7.142, "b": 4.278, "c": 7.814}, "sites": [["Ca", "4c", 0.0246, 0.25, 0.1754], ["Pt", "4c", 0.2866, 0.25, 0.8802], ["Al", "4c", 0.1409, 0.25, 0.5627]], "relaxed_in": "r²SCAN", "starting_structure": "a measured one from the Crystallography Open Database", "slab": {"atoms": 24, "thickness_A": 14.3, "surface_cell": {"a": 4.28, "b": 7.81, "gamma": 90.0}}}, "ground_state": {"method": "r²SCAN", "program": "dft", "energy_above_hull_meV_per_atom": 0, "magnetic_order": "none"}, "notes_on_the_results": {"notes": ["The cut breaks 17.9 Ca–Al (3.19 to 3.31 Å), 12.0 Ca–Pt (3.12 Å), 6.0 Al–Al (3.10 Å), 6.0 Ca–Ca (3.49 Å) and 6.0 Pt–Al (2.57 Å) bonds per nm², for the two new faces together.", "The remaining notes are on the crystal's structure and ground state.", "Learned potentials relaxed some other structures of this formula and put them higher, and DFT didn't calculate them, so one may still be lower."]}, "run_times": {"this_property": ["The learned potential PET-OMat, first guess at the structure, which DFT may not use (12 atoms): 10 s on 4 vCPUs (AMD EPYC).", "The learned potential PET-OMat, screening and relaxations of candidate slabs, 3 runs (at most 112 atoms): from 31 s (1 face) to 3.9 min (14 faces) on 16 vCPUs, summing to 5.0 min.", "r²SCAN relaxation in a fixed cell, 3 runs (24 atoms, cell with vacuum): from 21 s (45 k-points, 5 steps) to 43 s (54 k-points, 4 steps) on 16 vCPUs (AMD EPYC), summing to 89 s.", "r²SCAN single point, 6 runs: from 14 s (12 atoms, 910 k-points) to 43 s (24 atoms, 104 k-points, cell with vacuum) on 16 vCPUs (AMD EPYC), summing to 2.7 min.", "Together these used 2.5 vCPU-hours.", "These runs were for 3 cuts of its faces together."]}}